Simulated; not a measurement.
{"formula": "CsBe2PH2", "space_group": "Cmcm", "property": "orbital make-up of the electronic states", "method": {"name": "r²SCAN, with Löwdin's projections of the states", "program": "our DFT code", "known_error": "In our tests on 61 crystals, our DFT code and VASP agreed within 0.05 eV on a centre and 1 point on a share nine times in ten, but another choice of orbitals often changes a share by 10 to 60% of itself, and typically moves a centre by 0.1 eV, or by 0.3 for an early metal's d and 0.7 for a metal's p."}, "notes": ["Our DFT code projects the states on free atoms' orbitals, made orthogonal by Löwdin's method, and our own script averages over energy, so counts and shares are approximate.", "A shell's centre is the mean energy of the middle 80% of its filled states, over all its element's atoms, and its marks are the means around their 10% and 90% points. Its count includes its share of the bonds, so a formally empty shell has one too.", "Energies are from the valence-band top, and states are counted down to −12 eV, or −17 for Cs 5p and P 3p. A shell may have gaps between its marks, so its centre is a mean and needn't be a level. Weight in a distant band can pull a mark far out, and the centre too.", "The shares of the highest filled and the lowest empty state are means over any states that are degenerate with them. Those within 0.3 eV can differ, since a flatter band nearby can outweigh that state.", "The empty d shell of Cs isn't projected on, so the other atoms' shares take in part of that weight.", "These states are calculated without spin–orbit coupling, which would split Cs 5p.", "The remaining notes are on the crystal's structure and ground state.", "The gap in r²SCAN is typically 20 to 30% too narrow, by our tests."], "caution": "Some of these results are doubtful; see the notes after them.", "structure": {"cell": {"a": 7.384, "b": 13.196, "c": 4.383}, "sites": [["Cs", "4c", 0, 0.1755, 0.25], ["Be", "8e", 0.345, 0, 0], ["P", "4c", 0, 0.612, 0.25], ["H", "8g", 0.2241, 0.9573, 0.25]], "relaxed_in": "r²SCAN", "starting_structure": "a calculated one from the Alexandria database"}, "values": {"filled_shells": {"Cs 5p": {"electrons_per_atom": 5.9, "centre_eV": -8.57, "lower_mark_eV": -8.9, "upper_mark_eV": -8.0}, "P 3p": {"electrons_per_atom": 4.0, "centre_eV": -1.3, "lower_mark_eV": -4.0, "upper_mark_eV": -0.4}, "H 1s": {"electrons_per_atom": 1.1, "centre_eV": -4.49, "lower_mark_eV": -6.6, "upper_mark_eV": -1.2}}, "shares_within_0.3_eV_of_the_valence_band_top_percent": {"P 3p": 70, "H 1s": 11, "the rest": 19}, "shares_within_0.3_eV_of_the_conduction_band_bottom_percent": {"H 1s": 12, "P 3p": 1, "the rest": 87}, "shares_of_the_highest_filled_state_percent": {"P 3p": 71, "H 1s": 15, "the rest": 14}, "shares_of_the_lowest_empty_state_percent": {"H 1s": 13, "the rest": 87}}, "ground_state": {"method": "r²SCAN", "program": "our DFT code", "energy_above_hull_meV_per_atom": 0, "magnetic_order": "none"}, "notes_on_the_results": {"notes": ["The highest energy at which Cs 5p holds most of the states is −8.16 eV, and the next band begins 1.65 eV above that.", "The rest of the states lies in shells that aren't named, such as most elements' outer s, or in no orbital, as between the atoms. At the conduction-band bottom it is so large that the named shells are a poor description. Most metals' empty p shells aren't projected on, so their neighbours' counts and shares take in part of that weight."]}, "run_times": {"this_property": ["Our DFT code, r²SCAN single point with density of states (12 atoms, 96 k-points, 1,053-point k-mesh for the density of states): 7 s on 16 vCPUs (AMD EPYC)."]}}